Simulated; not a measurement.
{"formula": "Ca2ScNbO6", "space_group": "C2/m", "property": "band gap", "method": {"name": "HSE06, without phonons or spin–orbit coupling, but for the values that name the coupling", "program": "dft"}, "notes": ["Coordinates of k are in the reciprocal axes of the conventional cell."], "caution": "The crystal's structure or ground state is in some doubt; see the notes after the results.", "structure": {"cell": {"a": 9.614, "b": 5.618, "c": 5.579, "beta": 125.16}, "sites": [["Ca", "4i", 0.2494, 0, 0.7284], ["Sc", "2a", 0, 0, 0], ["Nb", "2d", 0, 0.5, 0.5], ["O", "4i", 0.2585, 0, 0.1526], ["O", "8j", 0.0588, 0.2546, 0.316]], "relaxed_in": "r²SCAN", "starting_structure": "a calculated one from the Alexandria database"}, "values": {"band_gap_eV": 4.68, "gap_type": "indirect", "valence_top_at": "zone-boundary point k = (1, 0, 0)", "conduction_bottom_at": "Γ", "least_direct_gap_eV": 4.73, "least_direct_gap_at": "Γ", "band_gap_with_spin_orbit_eV": 4.68}, "ground_state": {"method": "r²SCAN", "program": "dft", "energy_above_hull_meV_per_atom": 23, "band_gap_eV": 3.63, "magnetic_order": "none"}, "notes_on_the_results": {"notes": ["Spin–orbit coupling doesn't change the gap in r²SCAN on this structure, and so is taken not to change HSE06's.", "The remaining notes are on the crystal's structure and ground state.", "The crystal lies 23 meV per atom above another structure of this formula, one from the Materials Project in space group P2_1/c."], "on_the_method": {"known_error": "In our tests on 35 oxides of early transition metals to which it gave over 4 eV, HSE06's gap was always wider than the measured one, mostly an edge of absorption, by 1.0 eV on average."}}, "run_times": {"this_property": ["HSE06 single point with band energies (10 atoms, 48 k-points, bands at 8 k-points): 10 s on 16 vCPUs (AMD EPYC).", "r²SCAN+SOC single point with band energies (10 atoms, 4×4×4 k-mesh, with a search for the band edges over many further k-points): 10 s on 16 vCPUs (AMD EPYC).", "Together these used 5.3 vCPU-minutes.", "Of these, the runs added for a study of the band edges with spin–orbit coupling (methods run: r²SCAN+SOC) used 2.7 vCPU-minutes.", "A calculation may also rest on runs that weren't added for it."]}}